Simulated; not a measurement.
{"formula": "Ba3CuTa2O9", "space_group": "C2/m", "property": "phonon spectrum", "method": {"name": "harmonic phonons by finite displacements in r²SCAN", "program": "Our DFT code for the forces and phonopy 4.13 for the interpolation, with our own scripts for the force constants and sums", "known_error": "In our tests of r²SCAN, 11 of 136 crystals with a measured structure had an imaginary mode, and in 7 crystals whose lowest mode was at 20i to 73i cm⁻¹, VASP's lay within 9 cm⁻¹ of it."}, "notes": ["The force constants are from frozen waves at 6 distinct wavevectors, on a superlattice that is at least 11 Å across.", "The LO–TO splitting is from Born charges and ε∞ found by perturbation theory in our DFT code with PBEsol+U, on the crystal as relaxed in PBEsol+U, with a U of 7 eV on Cu, so the longitudinal modes and the highest frequency are less sure than the rest.", "The optical frequencies at Γ are without the shift of the longitudinal modes.", "The zone's boundary is listed only where a wave doubles the cell.", "The dispersion's lines are in the reciprocal axes of the conventional cell, and run from Γ up to the wave that doubles the primitive cell. A point with * is interpolated, which is least sure for the lowest branches, and can make a real mode imaginary. At ζ = 0 the longitudinal modes have their shift for that direction.", "A negative frequency is an imaginary one.", "Wavevectors q are in the reciprocal axes of the conventional cell.", "The values leave out spin–orbit coupling.", "The remaining notes are on the crystal's structure and ground state.", "r²SCAN can choose the wrong magnetic order, or give one to a crystal that really has none."], "caution": "Some of these results are doubtful; see the notes after them.", "structure": {"cell": {"a": 9.886, "b": 5.854, "c": 7.119, "beta": 92.72}, "sites": [["Ba", "2a", 0, 0, 0], ["Ba", "4i", 0.336, 0, 0.3391], ["Cu", "2c", 0, 0, 0.5], ["Ta", "4i", 0.3293, 0, 0.8245], ["O", "2b", 0, 0.5, 0], ["O", "4e", 0.25, 0.25, 0], ["O", "4i", 0.1593, 0, 0.6737], ["O", "8j", 0.0941, 0.2629, 0.322]], "relaxed_in": "r²SCAN", "starting_structure": "a calculated one from the Open Quantum Materials Database"}, "values": {"has_imaginary_modes": true, "most_imaginary_frequency_cm-1": -26, "most_imaginary_at": "q = (0, 0, 1/2)", "highest_frequency_cm-1": 823, "optical_frequencies_at_gamma_cm-1": [93, 94, 95, 104, 107, 107, 126, 128, 132, 132, 143, 147, 157, 163, 176, 181, 188, 210, 210, 217, 252, 257, 258, 262, 266, 270, 276, 363, 370, 404, 408, 418, 428, 486, 501, 517, 559, 587, 606, 620, 788, 815], "highest_longitudinal_frequency_at_gamma_cm-1": 816, "frequencies_at_zone_boundary_cm-1": {"q = (0, 0, 1/2)": [-26, 56, 70, 76, 95, 105, 112, 117, 122, 124, 125, 127, 130, 132, 138, 138, 145, 158, 171, 200, 203, 216, 217, 255, 263, 270, 276, 286, 295, 343, 344, 405, 409, 413, 420, 437, 450, 518, 538, 596, 602, 615, 701, 771, 823], "q = (1, 0, 0)": [66, 77, 81, 83, 85, 95, 96, 98, 113, 122, 132, 136, 151, 160, 160, 169, 173, 185, 207, 213, 216, 237, 246, 267, 279, 293, 304, 320, 340, 343, 355, 365, 375, 427, 430, 436, 448, 512, 529, 543, 597, 623, 738, 782, 795], "q = (1/2, 1/2, 0)": [68, 76, 80, 89, 93, 93, 96, 100, 110, 122, 124, 143, 143, 148, 152, 154, 172, 187, 214, 220, 229, 240, 248, 254, 267, 287, 313, 320, 337, 338, 355, 359, 370, 420, 433, 448, 467, 490, 534, 586, 606, 621, 729, 775, 799], "q = (1, 0, 1/2)": [74, 78, 85, 85, 90, 97, 102, 103, 116, 121, 138, 140, 143, 156, 158, 167, 173, 177, 207, 229, 231, 248, 248, 255, 261, 289, 295, 309, 317, 344, 370, 372, 383, 425, 430, 440, 486, 488, 520, 533, 606, 622, 735, 785, 788], "q = (1/2, 1/2, 1/2)": [82, 83, 86, 88, 95, 97, 100, 100, 108, 122, 133, 137, 151, 151, 162, 163, 181, 186, 207, 208, 229, 232, 244, 254, 271, 281, 295, 314, 319, 337, 362, 366, 380, 422, 423, 443, 458, 500, 545, 568, 616, 625, 714, 771, 804]}, "dispersion_cm-1": {"(ζ, 0, 0)": {"ζ = 0": [0, 0, 0, 93, 94, 95, 104, 107, 108, 126, 127, 132, 134, 147, 149, 157, 163, 176, 181, 188, 210, 210, 252, 257, 257, 262, 263, 270, 276, 363, 370, 404, 407, 408, 418, 428, 486, 501, 535, 586, 587, 606, 706, 788, 815], "ζ = 1/2*": [49, 52, 85, 87, 91, 95, 105, 107, 107, 128, 131, 136, 142, 152, 154, 161, 169, 182, 184, 203, 214, 225, 249, 254, 271, 273, 278, 295, 300, 357, 363, 387, 399, 417, 429, 436, 460, 515, 526, 552, 607, 608, 726, 779, 809], "ζ = 1": [66, 77, 81, 83, 85, 95, 96, 98, 113, 122, 132, 136, 151, 160, 160, 169, 173, 185, 207, 213, 216, 237, 246, 267, 279, 293, 304, 320, 340, 343, 355, 365, 375, 427, 430, 436, 448, 512, 529, 543, 597, 623, 738, 782, 795]}, "(0, ζ, 0)": {"ζ = 0": [0, 0, 0, 93, 94, 95, 105, 107, 107, 126, 128, 133, 143, 147, 149, 157, 163, 176, 181, 192, 210, 217, 252, 257, 258, 259, 264, 266, 276, 363, 370, 404, 408, 412, 418, 428, 486, 517, 544, 559, 587, 620, 688, 788, 815], "ζ = 1/2*": [52, 75, 82, 92, 94, 94, 95, 100, 113, 122, 125, 138, 139, 147, 160, 162, 186, 189, 196, 214, 231, 245, 258, 268, 268, 299, 304, 319, 320, 344, 348, 359, 364, 431, 434, 443, 466, 497, 534, 579, 591, 625, 728, 784, 797], "ζ = 1": [66, 77, 81, 83, 85, 95, 96, 98, 113, 122, 132, 136, 151, 160, 160, 169, 173, 185, 207, 213, 216, 237, 246, 267, 279, 293, 304, 320, 340, 343, 355, 365, 375, 427, 430, 436, 448, 512, 529, 543, 597, 623, 738, 782, 795]}, "(0, 0, ζ)": {"ζ = 0": [0, 0, 0, 93, 94, 95, 104, 107, 108, 127, 127, 132, 135, 147, 157, 160, 163, 176, 188, 191, 210, 210, 219, 252, 257, 258, 262, 267, 270, 363, 370, 403, 408, 411, 418, 432, 486, 501, 523, 587, 606, 619, 684, 788, 816], "ζ = 1/4*": [-13, 35, 67, 80, 88, 94, 108, 112, 119, 125, 127, 129, 138, 140, 140, 144, 155, 173, 181, 203, 203, 208, 217, 258, 260, 265, 265, 276, 280, 354, 358, 405, 411, 412, 415, 436, 462, 521, 525, 591, 604, 617, 692, 780, 820], "ζ = 1/2": [-26, 56, 70, 76, 95, 105, 112, 117, 122, 124, 125, 127, 130, 132, 138, 138, 145, 158, 171, 200, 203, 216, 217, 255, 263, 270, 276, 286, 295, 343, 344, 405, 409, 413, 420, 437, 450, 518, 538, 596, 602, 615, 701, 771, 823]}}, "density_of_states": {"bin_width_cm-1": 50, "percent_of_modes": [1, 13, 16, 11, 9, 10, 7, 5, 7, 3, 4, 3, 3, 0, 2, 3, 2], "percent_imaginary": "<0.1"}, "mean_frequency_cm-1": null, "zero_point_energy_meV_per_atom": null, "vibrational_entropy_J_per_K_mol_atoms": null, "isochoric_heat_capacity_J_per_K_mol_atoms": null}, "ground_state": {"method": "r²SCAN", "program": "our DFT code", "energy_above_hull_meV_per_atom": 0, "magnetic_order": "antiferromagnetic"}, "notes_on_the_results": {"notes": ["There are imaginary modes at 1 of the 6 wavevectors that were calculated. The lowest calculated mode is 26i cm⁻¹ at q = (0, 0, 1/2). It has 46% of its kinetic energy on Ta, 29% on Ba and 25% on O, and moves the atoms mostly along b. O moves furthest. So the crystal would distort at 0 K, unless zero-point motion prevents it. Heat can make such a structure stable, which harmonic phonons can't show.", "The sums over the modes don't count as values, since they need every mode to be real. With every imaginary mode taken as a real one of the same size, the sums over the zone give a mean frequency of 296 cm⁻¹, a zero-point energy of 55.1 meV per atom, and at 298 K an entropy of 24.4 and a heat capacity of 20.4 J/(K·mol of atoms). The lowest gap in the spectrum runs from 636 to 680 cm⁻¹.", "The forces are those of its calculated antiferromagnetic order at 0 K.", "The remaining notes are on the crystal's structure and ground state.", "The crystal's relaxation began in space group P-3m1 with 15 atoms in the primitive cell, and didn't keep that symmetry.", "Without a U, the gap in r²SCAN of a compound with moments on an open d shell can be several times too narrow."]}, "run_times": {"this_property": ["Our DFT code, r²SCAN single point, 131 runs (spin-polarised): from 40 s (30 atoms, 64 k-points) to 79 s (60 atoms, 32 k-points) on 16 vCPUs, summing to 2.0 h.", "Our DFT code, PBEsol+U single point, 2 runs (30 atoms, 24 k-points, spin-polarised): 16 to 20 s each on 4 vCPUs (AMD EPYC).", "Our DFT code, PBEsol+U single point (30 atoms, 108 k-points, spin-polarised): 19 s on 16 vCPUs (AMD EPYC).", "Our DFT code, PBEsol+U search for the lowest filling of the orbitals (30 atoms, 9 k-points, spin-polarised, light settings): 64 s on 4 vCPUs (AMD EPYC).", "Our DFT code, PBEsol+U relaxation (30 atoms, 24 k-points, spin-polarised, 6 steps): 15 s on 16 vCPUs (AMD EPYC).", "Our DFT code, PBEsol+U single point with band energies, 3 runs (30 atoms, 108 k-points, spin-polarised): from 35 s (bands at 55 k-points) to 47 s (bands at 86 k-points) on 16 vCPUs (AMD EPYC), summing to 2.1 min.", "Our DFT code, PBEsol+U DFPT permittivity and Born charges with their ground state (30 atoms, 45 k-points, further k-points of its own for the field's response, spin-polarised): 2.0 min on 16 vCPUs (AMD EPYC).", "phonopy, phonon spectrum and thermal properties from given force constants (15 atoms): 5 s on 4 vCPUs (AMD EPYC).", "phonopy, phonon density of states from given force constants (15 atoms): 2 s on 4 vCPUs (AMD EPYC).", "phonopy, phonon dispersion from given force constants (15 atoms): 1 s on 4 vCPUs (AMD EPYC).", "Together these used 33 vCPU-hours."]}}